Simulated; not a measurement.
{"formula": "NiInIO6", "space_group": "P4_2nm", "property": "a calculation that gave no result", "of": {"calculation": "magnetocrystalline anisotropy", "settings": {"functional": "r2SCAN", "self-consistent": false}}, "method": {"name": "magnetocrystalline anisotropy, for the crystal as relaxed in r²SCAN", "program": "dft"}, "notes": ["The remaining notes are on the crystal's structure and ground state.", "r²SCAN can choose the wrong magnetic order, or give one to a crystal that really has none."], "caution": "The crystal's structure or ground state is in some doubt; see the notes after the results.", "structure": {"cell": {"a": 4.716, "c": 9.305}, "sites": [["Ni", "2a", 0, 0, 0], ["In", "2a", 0, 0, 0.3293], ["I", "2a", 0, 0, 0.6655], ["O", "4c", 0.1821, 0.1821, 0.8217], ["O", "4c", 0.1924, 0.1924, 0.5162], ["O", "4c", 0.2162, 0.2162, 0.161]], "relaxed_in": "r²SCAN", "starting_structure": "a calculated one from the Alexandria database"}, "ground_state": {"method": "r²SCAN", "program": "dft", "energy_above_hull_meV_per_atom": 2, "magnetic_order": "antiferromagnetic"}, "notes_on_the_results": {"notes": ["The anisotropy is not settled, since the spins' response to spin–orbit coupling comes out unstable. An unstable response may be the method's fault, or the calculated collinear order may be no minimum.", "The remaining notes are on the crystal's structure and ground state.", "Without a U, the gap in r²SCAN of a compound with moments on an open d shell can be several times too narrow."]}, "run_times": {"this_calculation": ["r²SCAN single point with force-theorem magnetic anisotropy, stopped by an error, 3 runs (36 atoms, 45 k-points, spin-polarised): 2.0 to 7.8 min each on 16 vCPUs, summing to 15 min."]}}